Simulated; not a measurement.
{"material": "amorphous Zr₇₆La₂₄ oxide", "nominal_atomic_percent": {"La": 8.33, "O": 65.28, "Zr": 26.39}, "how_its_cells_were_made": "The learned potential PET-MAD-S 1.6 cooled 6 melts of about 98 atoms (starting temperature 4000 to 4400 K) at 89 to 97 K/ps, with its pressure corrected to DFT's, to 45% of their starting temperature, and then to 300 K in a few ps. VASP, in r²SCAN+rVV10 without spin, then relaxed each glass's atoms and volume at 0 K. Springs kept the hot anions from pairing. So fast a quench leaves more disorder than a real glass has, and the composition may really crystallise or unmix.", "cell": "Number 4 of 6. One cell's values scatter about the glass's.", "atoms_in_the_cell": {"La": 8, "O": 64, "Zr": 26}, "structure": {"method": "A learned potential's quench, last relaxed in r²SCAN+rVV10 by our DFT code.", "cubic_cell_side_angstrom": 10.954, "positions_angstrom": {"La": [[7.86, 0.62, 6.1], [6.47, 9.63, 10.08], [8.93, 7.16, 0.91], [5.88, 1.89, 3.18], [4.67, 2.17, 10.87], [10.02, 7.51, 4.78], [10.4, 6.77, 8.45], [4.65, 1.01, 7.51]], "O": [[3.11, 2.86, 6.31], [3.17, 10.89, 5.96], [1.5, 5.96, 3.71], [8.15, 9.74, 7.87], [5.9, 3.49, 1.49], [5.76, 7.86, 8.27], [3.7, 5.11, 4.68], [5.67, 8.9, 3.32], [0.68, 6.64, 6.33], [2.64, 0.77, 0.21], [6.97, 1.53, 8.09], [4.78, 5.9, 9.51], [2.21, 9.32, 1.3], [2.4, 6.54, 1.28], [9.99, 1.25, 7.79], [1.1, 3.9, 1.84], [0.84, 0.79, 5.63], [0.07, 0.39, 10.81], [7.83, 7.3, 3.19], [8.68, 4.81, 8.28], [3.6, 2.84, 3.25], [6.92, 3.7, 9.86], [10.91, 8.87, 9.94], [6.8, 5.89, 0.36], [0.7, 9.37, 4.46], [9.78, 1.93, 4.46], [8.3, 9.17, 5.12], [3.07, 8.43, 6.6], [7.25, 0.3, 3.94], [1.46, 3.27, 10.14], [5.88, 10.11, 6.33], [3.33, 5.37, 7.13], [2.9, 8.44, 9.46], [10.44, 1.83, 2.04], [4.17, 0.13, 3.75], [3.24, 8.5, 3.62], [9.57, 10.34, 2.62], [10.59, 9.04, 7.15], [7.78, 1.8, 1.65], [6.56, 4.89, 4.72], [5.37, 0.22, 1.31], [6.25, 4.95, 7.28], [4.76, 5.92, 2.54], [1.35, 10.64, 8.36], [8.2, 7.27, 9.46], [5.57, 7.56, 5.55], [1.1, 3.35, 4.61], [8.44, 6.81, 6.51], [1.66, 0.96, 2.92], [5.69, 2.34, 5.61], [9.21, 2.61, 10.62], [8.71, 2.95, 6.59], [10.6, 7.65, 2.46], [0.75, 3.97, 7.22], [1.99, 5.79, 9.22], [4.11, 2.96, 8.77], [4.9, 8.27, 0.69], [9.73, 4.78, 4.85], [4.88, 0.15, 9.54], [3.49, 4.44, 0.68], [10.54, 5.9, 10.67], [7.87, 9.45, 1.08], [9.09, 4.63, 2.04], [8.49, 0.07, 9.98]], "Zr": [[10.39, 3.64, 3.2], [1.36, 5.2, 0.1], [10.72, 2.49, 6.24], [7.64, 9.52, 3.15], [8.4, 2.68, 8.76], [10.92, 0.32, 3.7], [8.1, 4.83, 6.16], [4.19, 9.77, 1.99], [7.75, 3.68, 0.82], [1.76, 9.89, 10.26], [1.6, 7.87, 2.63], [4.89, 4.14, 6.02], [9.09, 0.55, 0.87], [2.74, 1.55, 4.59], [10.01, 10.35, 8.76], [1.12, 1.9, 0.74], [7.13, 8.41, 6.81], [4.72, 6.25, 0.54], [2.45, 3.91, 8.4], [6.89, 5.74, 9.16], [3.75, 7.21, 8.21], [6.05, 6.68, 3.83], [1.76, 5.16, 5.6], [1.42, 9.74, 6.49], [4.38, 9.36, 5.11], [3.02, 4.7, 2.73]]}}, "density": {"method": "The volume that VASP's r²SCAN+rVV10 gave after the learned potential's quench.", "known_error": "It was 4% from the measured density (root mean square) in 45 oxide glasses and dense films.", "g_per_cm3": 5.69}, "thermal_conductivity": {"method": "Calculated by the harmonic theory of Allen and Feldman, in r²SCAN+rVV10 without spin, by our plane-wave PAW DFT code. That relaxed the cell's atoms again at its volume, to 0.003 eV/Å, and found its force constants by perturbation theory, at 500 eV and Γ. They were interpolated to 4×4×4 wavevectors, with the long-ranged forces of the Born charges. A mode's diffusivity sums its couplings to the others by the heat flux, and we gave that sum's delta function a Gaussian's standard deviation of 1.1 meV, which is four spacings of the lower half of the modes. The modes have Bose–Einstein statistics, and the structure is frozen at every temperature. Anharmonicity, the long free paths of sound waves, any electrons' heat and a film's interfaces are left out.", "known_error": "It usually reads low, and it failed its check on films. For about 55 bulk oxide glasses at room temperature, it gave a median 0.8 of the measured value, and 0.65 to 1.1 for eight in ten. About a quarter of those were measured as diffusivities, which we multiplied by our own heat capacities. For 19 oxide and nitride films the median was 0.8 too, but that range was 0.5 to 1.6, and it predicted the changes between one laboratory's films no better than assuming none. In–Zn and In–Ga–Zn oxides read 0.45 to 0.75, and no oxide of Hf or Zr could be checked. Other temperatures are nearly unchecked, and the cold values can be much lower still, as Si₃N₄'s was at 100 K.", "at_300_k_w_per_m_k": 0.909, "along_x_y_and_z_at_300_k_w_per_m_k": [0.877, 0.813, 1.04], "by_temperature_w_per_m_k": {"100 K": 0.444, "150 K": 0.625, "200 K": 0.755, "250 K": 0.846, "300 K": 0.909, "400 K": 0.986, "500 K": 1.03, "600 K": 1.05}}, "dielectric_response": {"method": "Perturbation theory in r²SCAN+rVV10 by our DFT code, on a shifted 2×2×2 mesh, with the ions' part from the harmonic modes at Γ. One soft mode can dominate that part in a cell.", "known_error": "These weren't themselves checked against measurements. In 356 oxide cells both constants were a median 2% above those of a method in VASP, whose static constant erred by about 25% against measured oxides. That one was 1.6 to 1.8 times too high for five of nine films with much La or Zr, and only 0.4 to 0.6 of the four highest measured constants, those of Nb₂O₅, SrTa₂O₆, LaLuO₃ and a bismuth borate.", "electronic_dielectric_constant": 4.57, "static_dielectric_constant": 22.7, "mean_born_charges_e": {"La": 4.3, "O": -2.59, "Zr": 5.06}}, "run_times": ["r²SCAN+rVV10 relaxation, perturbation theory with a field and Allen–Feldman sums in our DFT code (98 atoms): 552 s on 16 vCPUs (AMD EPYC)."]}